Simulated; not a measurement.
{"formula": "Mn0.75Fe0.25Sn2", "space_group": "I4/mcm", "property": "random alloy", "of": {"alloy": "Mn1-xFexSn2", "x": 0.25}, "method": {"name": "r²SCAN on a special quasirandom cell of 48 atoms, at 0 K and without the entropy of mixing", "program": "The DFT code, and icet 4.0 for the arrangement", "known_error": "We have no test on such alloys, and in our tests on eight alloys of two metals, the mixing energy missed the measured or fitted one by 17 meV per atom on average, and by 48 in Cu–Au."}, "notes": ["In our tests on metals, r²SCAN made strong magnets' moments 14% too large on average, and gave moments to many that have no magnetic order, which can also shift a mixing energy.", "The cell holds only 4 Fe atoms, so it is a rough stand-in for a random alloy.", "The distances are means over each shared site's 10 nearest atoms.", "r²SCAN puts the magnetic metals Cr, Fe and Co too low in energy beside many of their compounds, so one that has been made can seem unstable, most of all where that element is among its competing phases. In our tests, the formation energies of CoSb, Co₂P, Zr₂Co, HfCo₂, FeGe, FeSi and Cr₃Si lay about 0.1 to 0.2 eV per atom above measured ones, but those of Pt's alloys with Cr or Fe (CrPt₃, FePt, FePt₃ and Fe₃Pt) lay about as far below. r²SCAN puts grey tin, the reference for Sn, about 0.1 eV per atom too far below white tin, the metal (against the real difference in Mehl et al., arXiv:2010.07168). So a metal's formation energy can be about 0.1 eV too high for each Sn atom, as our fit to measured intermetallics also finds, with a wide scatter. That changes its energy above the hull only where elemental Sn is a competing phase."], "structure": {"cell": {"a": 6.709, "c": 5.504}, "sites": [[{"Mn": 0.75, "Fe": 0.25}, "4a", 0, 0, 0.25], ["Sn", "8h", 0.1651, 0.6651, 0]], "relaxed_in": "r²SCAN", "starting_structure": "one between the relaxed MnSn2 and FeSn2, both begun in the structure of MnSn2, which is a measured one from the Crystallography Open Database"}, "values": {"mixing_energy_meV_per_atom": 4.8, "interaction_parameter_eV_per_shared_site": 0.078, "formation_energy_eV_per_atom": 0.047, "net_spin_moment_μB_per_atom": 0.0, "mean_sizes_of_spin_moments_in_atomic_spheres_μB": {"Mn": 3.54, "Fe": 2.6}, "density_g_per_cm3": 7.84, "volume_Å3_per_atom": 20.65, "volume_above_vegards_law_percent": 0.2, "mean_nearest_neighbour_distances_Å": {"Mn–Mn": 2.78, "Mn–Fe": 2.69, "Mn–Sn": 2.87, "Fe–Fe": 2.85, "Fe–Sn": 2.83}}, "ground_state": {"method": "r²SCAN", "program": "dft", "energy_above_hull_meV_per_atom": 73}, "notes_on_the_results": {"notes": ["Among measured and predicted phases the hull is of Sn, Mn3Sn2 (Pnma) and Fe, and lies 68 meV per atom below the end members in this structure, from which the mixing energy is taken.", "The mixing energy takes the end members on the cell's own k-points, and would be 4.5 meV per atom with them on their usual meshes. In our tests on small cells of metals, the k-points left errors of up to 4 meV per atom in the mixing energy.", "The cell's spins were started in the antiferromagnetic order that was found for MnSn2. No other start was tried, so a lower state may exist, and a real alloy's spins may be disordered. The mixing energy is taken from each end member's own lowest state, which for FeSn2 is antiferromagnetic.", "The structure is the supercell's average, in MnSn2's symmetry, and the atoms lie up to 0.11 Å from its sites. A learned potential took the relaxation's first steps, and DFT finished it.", "The formation energy is relative to antiferromagnetic δ-Mn (lower in r²SCAN than its usual form), ferromagnetic bcc Fe and grey Sn."]}, "run_times": {"this_property": ["r²SCAN single point, 11 runs (spin-polarised): from 10 s (6 atoms, 7×7×7 k-mesh, light settings) to 30 s (12 atoms, 160 k-points, light settings) on 4 vCPUs (Intel Xeon), summing to 3.6 min.", "r²SCAN single point, 6 runs (spin-polarised): from 7 s (12 atoms, 180 k-points, light settings) to 18 s (12 atoms, 384 k-points) on 16 vCPUs, summing to 65 s.", "r²SCAN relaxation, 7 runs (spin-polarised): from 7 s (6 atoms, 7×7×7 k-mesh, 7 steps) to 25 s (24 atoms, 192 k-points, 5 steps) on 16 vCPUs (AMD EPYC), summing to 85 s.", "r²SCAN single point with band energies (24 atoms, 192 k-points, bands at 66 k-points, spin-polarised): 33 s on 16 vCPUs (AMD EPYC).", "r²SCAN single point with density of states (24 atoms, 75 k-points, 600-point k-mesh for the density of states, spin-polarised): 40 s on 16 vCPUs (Intel Xeon).", "r²SCAN+SOC single point with density of states (24 atoms, 75 k-points, 600-point k-mesh for the density of states): 13 min on 16 vCPUs (AMD EPYC).", "The learned potential PET-OMat, first guess at the structure, which DFT may not use (6 atoms): 8 s on 4 vCPUs (Intel Xeon).", "r²SCAN single point, 8 runs: from 6 s (6 atoms, 360 k-points, light settings) to 17 s (6 atoms, 768 k-points, spin-polarised) on 4 vCPUs (AMD EPYC), summing to 91 s.", "r²SCAN single point, 10 runs (spin-polarised): from 7 s (12 atoms, 180 k-points, light settings) to 4.8 min (48 atoms, 120 k-points) on 16 vCPUs (AMD EPYC), summing to 8.8 min.", "r²SCAN relaxation, 5 runs (spin-polarised, 5 steps): from 6 s (6 atoms, 7×7×7 k-mesh) to 6.0 min (48 atoms, 48 k-points) on 16 vCPUs, summing to 7.7 min.", "r²SCAN single point with band energies (12 atoms, 384 k-points, bands at 118 k-points, spin-polarised): 20 s on 16 vCPUs (AMD EPYC).", "The learned potential PET-OMat, relaxations of the shaken end members, with the choice of their supercell (48 atoms): 27 s on 4 vCPUs (AMD EPYC).", "icet and the learned potential PET-OMat, search for a special quasirandom structure, and its relaxation to start DFT from (48 atoms): 24 s on 4 vCPUs (AMD EPYC).", "Together these used 9.3 vCPU-hours.", "Of these, the runs added for a random alloy's supercell (methods run: r²SCAN, a learned potential) used 5.7 vCPU-hours.", "A calculation may also rest on runs that weren't added for it.", "Its runs, timed or not, include those on its pure end members."]}}